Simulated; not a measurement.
{"formula": "Na3U4O12", "space_group": "R-3", "property": "relaxed structure and formation energy", "method": {"name": "r²SCAN+U (U = 1 eV on uranium)", "program": "dft", "known_error": "On oxides and halides of Ce and uranium in our tests, it missed measured formation enthalpies by 0.04 eV per atom on average."}, "notes": ["A learned potential took the relaxation's first steps, and DFT finished it. No distortion of lower symmetry was looked for, except any that an order of spins or orbitals brings, so the crystal may be unstable against one.", "The values with spin–orbit coupling rest on a further run, with no atom moved and the spins started along c. All the others leave it out.", "The hull is built from a list of measured and predicted phases of these elements, in the same method. Most of those were relaxed by a learned potential and then loosely by DFT, which in a few left the potential's cell as it was.", "The energies of the metals with a U, and of O₂, F₂ and Cl₂, each have a shift that is fitted to measured formation enthalpies.", "A label such as U1 counts that element's sites, in the structure's order.", "The formation energy is relative to bcc Na, uranium's fitted energy and O₂'s fitted energy.", "The moments on uranium are the spins alone, without the orbital moment, which opposes the spin and is usually as large or larger. The real moments on uranium, and their order, may be quite different, or they may vanish.", "Uranium has no stable isotope, so this crystal is radioactive.", "Its gap is called direct or indirect in the zone of the magnetic cell, which is twice as large as the crystal's primitive cell and folds its bands.", "The formation energy isn't corrected for spin–orbit coupling.", "In our tests on UO₂, CeO₂ and CeF₃, the gap in r²SCAN+U was about 1 to 3 eV too narrow (against the measured gaps in Chen and Kaltsoyannis, J. Phys. Chem. C 126, 11426, 2022; Lukens et al., Chemical Science, 2023; and Itoh et al., Journal of Luminescence, 2009).", "With spin–orbit coupling a gap in r²SCAN+U is usually too narrow, so it needn't be nearer the real one than the gap without.", "r²SCAN+U can choose the wrong magnetic order, or give one to a crystal that really has none.", "With a U, an order of the f orbitals can distort a crystal far more than it really does."], "caution": "Some of these results are doubtful; see the notes after them.", "values": {"formation_energy_eV_per_atom": -3.132, "energy_above_hull_meV_per_atom": 11, "band_gap_eV": 1.47, "gap_is_direct": true, "least_direct_gap_eV": 1.47, "density_g_per_cm3": 7.11, "volume_Å3_per_atom": 14.91, "magnetic_order": "antiferromagnetic", "kind_of_order_is_decided_in_this_method": true, "net_moment_μB_per_formula_unit": 0.0, "band_gap_with_spin_orbit_eV": 1.18, "dimensions_of_bonding": 3, "is_polar": false, "nearest_neighbours_Å": {"U–O": 2.08, "Na–O": 2.38}, "neighbours": {"Na": "8 O (4 at 2.38 to 2.40 and 4 at 2.93 to 2.97 Å) [4 more O at 3.46 Å]", "U1": "6 O at 2.08 Å [UO₆ octahedron]", "U2": "6 O (2 at 2.13, 2 at 2.14 and 2 at 2.19 Å) [UO₆ octahedron]", "O1": "2 U at 2.13 and 2.14 Å (151° apart) and 2 Na at 2.40 and 2.93 Å", "O2": "2 U at 2.08 and 2.19 Å and 2 Na at 2.38 and 2.97 Å"}, "shortest_distances_of_other_pairs_Å": {"Na–U": 3.58}, "lowest_mixture_of_other_formulas": [{"formula": "NaUO3", "space_group": "Pnma", "share_of_atoms": 0.526, "formation_energy_eV_per_atom": -3.117, "structure_is_from": "the Materials Project"}, {"formula": "Na2U2O7", "space_group": "C2/m", "share_of_atoms": 0.289, "formation_energy_eV_per_atom": -2.978, "structure_is_from": "the Materials Project"}, {"formula": "U2O5", "space_group": "C2/c", "share_of_atoms": 0.184, "formation_energy_eV_per_atom": -3.477, "structure_is_by_analogy": true}], "energy_above_that_mixture_meV_per_atom": 11}, "structure": {"cell": {"a": 11.681, "c": 7.191}, "sites": [["Na", "9d", 0.5, 0, 0.5], ["U", "3a", 0, 0, 0], ["U", "9e", 0.5, 0, 0], ["O", "18f", 0.0306, 0.2682, 0.5598], ["O", "18f", 0.0354, 0.1629, 0.1604]], "relaxed_in": "r²SCAN+U (U = 1 eV on uranium)", "before_relaxation": {"source": "a calculated one from the Alexandria database", "space_group": "Im-3", "cell": {"a": 8.33}, "sites": [["Na", "6b", 0, 0.5, 0.5], ["U", "8c", 0.25, 0.25, 0.25], ["O", "24g", 0, 0.2097, 0.2947]]}}, "notes_on_the_results": {"notes": ["The crystal's relaxation began in space group Im-3 with 19 atoms in the primitive cell, and didn't keep that symmetry.", "Through its 8 O, Na shares edges with 4 Na and 8 U. Through its 6 O, each U shares edges with 6 Na, and corners with 6 U (U–O–U 151°).", "No other structure of this formula was found to lie lower.", "The starting structure's symmetry leaves electrons in a partly filled degenerate level, so strains that split it were tried too, and led to this state.", "Spin–orbit coupling, which the search of orders leaves out, splits an f shell's levels by itself, so the real crystal may gain nothing by distorting.", "Occupations of the f shells' natural orbitals, out of 1 for each spin, with U = 1 eV on uranium: U2, majority 1.00, 0.24, 0.23, 0.19, 0.08 × 2, 0.07 and minority 0.18, 0.17, 0.15, 0.08, 0.07 × 2, 0.00; U1, 0.29, 0.28 × 2, 0.14 × 2, 0.13, 0.00 in both spins. These 5f orbitals are found without spin–orbit coupling, which would mix them, so the real states are combinations of them.", "The electrons with a U may settle in several states, and this is the lowest that a search found in this cell. The orbitals with a U have less symmetry than the starting structure, and the atoms were free to follow.", "Its band edges weren't searched for again with spin–orbit coupling, so its gap with that may be too wide."]}, "run_times": {"relaxation_and_ground_state": ["The learned potential PET-OMat, first guess at the structure, which DFT may not use (19 atoms): 8 s on 4 vCPUs (AMD EPYC).", "r²SCAN+U single point, 12 runs (19 atoms): from 9 s (4×4×4 k-mesh, light settings) to 2.4 min (3×3×3 k-mesh, light settings) on 4 vCPUs, summing to 13 min.", "r²SCAN+U single point, 31 runs (spin-polarised): from 16 s (19 atoms, 4×4×4 k-mesh, light settings) to 2.6 min (19 atoms, 48 k-points) on 16 vCPUs, summing to 25 min.", "r²SCAN+U search for the lowest filling of the orbitals, 3 runs (spin-polarised, light settings): from 55 s to 8.1 min (both of those: 19 atoms, 2×2×2 k-mesh) on 4 vCPUs, summing to 11 min.", "r²SCAN+U relaxation, 6 runs (spin-polarised): from 88 s (19 atoms, 6×6×6 k-mesh, 6 steps) to 5.1 min (38 atoms, 90 k-points, 2 steps) on 16 vCPUs, summing to 19 min.", "r²SCAN+U single point with band energies, 3 runs (38 atoms, spin-polarised): from 63 s (16 k-points, bands at 13 k-points) to 3.4 min (90 k-points, bands at 79 k-points) on 16 vCPUs (AMD EPYC), summing to 6.7 min.", "r²SCAN+U+SOC single point with band energies (38 atoms, 16 k-points, bands at 13 k-points): 9.7 min on 16 vCPUs (AMD EPYC).", "Together these used 18 vCPU-hours."]}}